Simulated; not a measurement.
{"formula": "GaAs", "space_group": "F-43m", "property": "the optical frequencies, with the atoms that move in each", "method": {"name": "lattice dynamics at Γ, starting from the crystal as relaxed in MS2", "program": "VASP 6.6.1", "run_in": "MS2", "as_run": ["VASP calculated the vibrations at Γ from displacements in MS2, for the relaxed crystal."], "in_general": "The harmonic frequencies at the zone centre of the primitive cell are calculated in the ground state's own method and magnetic order, for a metal or an insulator. They leave out the longitudinal shift, anharmonicity and the rest of the zone, so they can't show that a crystal is stable. Against 15 or more crystals' measurements, r²SCAN's and HSE06's highest frequency was typically 2 or 3% off, more if soft. Our DFT code gives the force constants, or VASP the forces on displaced atoms, from which our own scripts take them. The scripts impose the crystal's symmetry and the acoustic sum rule, and find the modes."}, "notes": ["VASP calculated the vibrations at Γ from displacements in MS2, for the relaxed crystal."], "values": {"lowest_optical_vibration_at_Γ_in_cm⁻¹": 268, "highest_vibration_at_Γ_without_the_longitudinal_shift_in_cm⁻¹": 268}, "structure": {"cell": {"a": 5.657}, "sites": [["Ga", "4a", 0, 0, 0], ["As", "4c", 0.25, 0.25, 0.25]], "relaxed_in": "MS2", "starting_structure": "a measured one from the Crystallography Open Database"}, "notes_on_the_results": {"notes": ["Optical vibrations at Γ in cm⁻¹: 268 (×3). Its kinetic energy is 52% Ga and 48% As. In a polar crystal these are the transverse frequencies.", "Each element's frequency in cm⁻¹, if one of its atoms moved in every primitive cell, all in step, with the other atoms held, as a root mean square over sites and directions: Ga 193 and As 186. The root mean square of all the frequencies at Γ, with the three acoustic ones as zero, is 189 cm⁻¹."]}, "run_times": {"this_calculation": ["VASP, MS2 forces in one displaced cell for Γ phonons, 4 runs (2 atoms, 8×8×8 k-mesh): 72 s to 12 min each on 16 vCPUs, summing to 16 min."]}}